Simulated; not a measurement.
{"formula": "CsKPuCl6", "space_group": "Cc", "property": "magnetic ordering temperature, exchange couplings and magnons", "method": {"name": "r²SCAN+U (U = 1 eV on Pu) fit to collinear orders' energies, with a classical Monte Carlo", "program": "The DFT code and UppASD 6.0.2", "known_error": "Our tests had too few crystals with such spins to give its error."}, "notes": ["These values belong to the calculated collinear order, which may well not be the real one, and another order would have others.", "The couplings are from the energies of collinear orders, with the relaxed crystal held. 14 runs were made, in cells of up to 36 atoms. The k-meshes have 8 to 18 points.", "The Curie–Weiss temperature is much rougher than an ordering temperature, and can have the wrong sign where couplings compete.", "With the same couplings, quantum spins S would have mean-field and Curie–Weiss temperatures (S + 1)/S times as large as these classical ones.", "With a U the couplings and magnons may still be too strong. Classical spins order too low, which can hide that in the temperature.", "The remaining notes are on the crystal's structure and ground state.", "An order of f orbitals can distort a crystal far more here than it really does.", "r²SCAN+U can choose the wrong magnetic order, or give one to a crystal that really has none."], "caution": "Some of these results are doubtful; see the notes after them.", "values": {"curie_temperature_K": null}, "structure": {"cell": {"a": 7.436, "b": 13.118, "c": 11.935, "beta": 90.32}, "sites": [["Cs", "4a", 0, 0.0016, 0], ["K", "4a", 0.0029, 0.332, 0.2711], ["Pu", "4a", 0.0017, 0.3352, 0.8581], ["Cl", "4a", 0.0519, 0.166, 0.7476], ["Cl", "4a", 0.2175, 0.11, 0.2439], ["Cl", "4a", 0.2168, 0.4486, 0.7396], ["Cl", "4a", 0.2664, 0.2691, 0.9821], ["Cl", "4a", 0.2831, 0.2617, 0.4903], ["Cl", "4a", 0.4699, 0.0001, 0.4781]], "relaxed_in": "r²SCAN+U (U = 1 eV on Pu)", "starting_structure": "a calculated one from the Alexandria database"}, "ground_state": {"method": "r²SCAN+U", "program": "dft", "energy_above_hull_meV_per_atom": 13, "magnetic_order": "ferromagnetic", "kind_of_order_is_decided_in_this_method": false}, "notes_on_the_results": {"notes": ["Because of the f moments of Pu, none of the figures below is given as a value.", "They are fitted to E = −Σ J e·e over pairs of unit vectors, so a positive J favours parallel spins. There are 6 couplings, out to 7.5 Å, which take in those of longer bonds. The fit misses the energies by 0.00 meV per spin, where those energies span 0.28 meV per spin. The spins are Pu 4.0 μB, by the orders' net moments. Spin–orbit coupling is left out, and the functional describes the f moments of Pu badly, so what follows may be far from the truth.", "The chief couplings in meV, each with the first atom's number of such neighbours: Pu–Pu +0.03 (2 at 7.36 Å), +0.02 (2 at 7.36 Å), 0.00 (2 at 7.39 Å), −0.02 (2 at 7.44 Å), +0.06 (2 at 7.54 Å), +0.04 (2 at 7.54 Å).", "All of one atom's couplings add up to: Pu +0.27 meV.", "In the model this order is stable against every small turn, so no spiral, canting or other order lies lower.", "In a classical Monte Carlo (UppASD) it orders at 0.72 K, against 1.0 K in mean field. The Curie–Weiss temperature is +1.0 K for these classical spins.", "Magnons, by UppASD's linear spin-wave theory without anisotropy: their band is 0.28 meV wide, and the stiffness D of ħω = Dq² is 0.83 meV Å², the geometric mean of three principal values that run from 0.24 to 2.5. That is an exchange stiffness A of 0.00 pJ/m.", "The remaining notes are on the crystal's structure and ground state.", "The crystal's relaxation moved far from the starting structure.", "The crystal's relaxation began in space group P-31c with 18 atoms in the primitive cell, and didn't keep that symmetry.", "The ground state's moments on plutonium are the spins alone, without the orbital moments that spin–orbit coupling brings. The real moments on plutonium, and their order, may be quite different, or they may vanish.", "The magnetic order is undecided, since the lowest states are too close to rank with confidence. The spins lie 7.4 Å or more apart and hardly couple, so they would be paramagnetic at all but the lowest temperatures."]}, "run_times": {"this_property": ["r²SCAN+U single point, 13 runs (spin-polarised): from 29 s (36 atoms, 9 k-points) to 2.9 min (36 atoms, 8 k-points) on 16 vCPUs, summing to 18 min.", "r²SCAN+U single point (18 atoms, 18 k-points, spin-polarised): 2.3 min on 4 vCPUs (Intel Xeon).", "UppASD, classical Heisenberg Monte Carlo temperature scan with the model's ground state and spin waves (2 spins and 12 couplings per cell, supercells of some thousands of spins): 20 s on 16 vCPUs (AMD EPYC).", "Together these used 5.1 vCPU-hours."]}}